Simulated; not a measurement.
{"molecule": "Sc(MeCp)3", "what": "The cross section and rate for the ionisation of tris(methylcyclopentadienyl)scandium by electrons, with its polarisability, in the gas", "formula": "C18H21Sc", "ligands": {"MeCp": "methylcyclopentadienyl"}, "about": "Each species is calculated as one molecule in vacuum, in its lowest form found. Molecules are chosen to fill series, and some have never been made.", "series": ["The ions of ScX3, in the gas", "The ions of Sc(MeCp)ₙ, in the gas"], "method": {"structure": "The lowest form found of the neutral, a singlet, from starts that the learned potential OrbMol-v2 proposed. It was relaxed in ωB97X-D3(BJ), in PySCF.", "cross_section": "The binary-encounter-Bethe (BEB) model of Kim and Rudd (Phys. Rev. A 50, 3954), a formula with no fitted constant, on the binding and kinetic energies of Hartree–Fock orbitals from PySCF 2.15.1. Those are in def2-TZVP. The level with the largest share (100%) of the orbital that ωB97X-D3(BJ)'s ion lacks is moved to ωB97M-V's vertical ionisation energy, as is any that lies above that, and the others keep Hartree–Fock's energies, which are often too deep. The rates depend strongly on those levels, so they're rougher than the peak. It's the total over all the ions that a collision gives, but leaves out excitation followed by autoionisation. Orbitals of like energies are listed together. Atoms beyond Ne have that basis uncontracted, and SBKJC core potentials, after Huo and Kim (Chem. Phys. Lett. 319, 576). Ionisation from those cores is left out.", "on_G₀W₀'s_levels": "The same sum, on ωB97X-D3(BJ)'s orbitals in that basis, with their binding energies from PySCF's G₀W₀ (density-fitted, by analytic continuation), and with no level moved. Each estimates a band of the photoelectron spectrum, without spin–orbit coupling, though beyond about 20 eV a real band often breaks up into satellites. Levels that DFT puts deeper than 40 eV only keep DFT's energies, and are marked so. A level's make-up is Löwdin's, in the free atoms' orbitals.", "dipole_and_polarisability": "ωB97M-V without its VV10 term, in PySCF, with all electrons in x2c-TZVPPall and diffuse functions. The polarisability is the electronic part alone, from the dipole in small static fields."}, "checks_against_measurements": ["On 1 measured peak cross section of a transition metal's compound, BEB on Hartree–Fock's levels is off by 0.30 Å² (2.0%), but that is too few to judge. BEB on G₀W₀'s levels is off by 9.7%.", "The rates, and the cross sections away from the peak, aren't checked.", "On 23 measured first photoelectron bands of transition metals' compounds (mostly closed shells), G₀W₀ is off by a mean of 0.25 eV (2.6%) and at most 0.7 eV, which passes the limit of 5% that was set beforehand. Their deeper levels aren't checked.", "On 16 measured polarisabilities (of hydrides, halides, three metallocenes and OsO4), ωB97M-V is off by a mean of 0.31 Å³ (3.6%), which passes the limit of 6% that was set beforehand, as do its trends. It had no case like this one, so this counts as unchecked."], "vertical_ionisation_energy_eV": {"ωB97M-V": 6.77, "PBE0-D3(BJ)": 6.45, "r²SCAN-D4": 6.32, "B2GP-PLYP-D3(BJ)": 6.54}, "Hartree–Fock_orbitals_[binding_eV,kinetic_eV,electrons]": [[6.8, 33.6, 2, "moved to the ionisation energy"], [8.4, 32.0, 4], [8.8, 28.2, 2], [9.2, 29.9, 4], [13.3, 36.2, 2], [13.4, 31.9, 8], [13.9, 38.3, 6], [14.4, 34.8, 8], [14.7, 28.5, 2], [14.8, 33.9, 4], [15.7, 27.1, 10], [16.3, 23.0, 2], [18.3, 30.5, 6], [19.4, 34.7, 6], [20.2, 33.3, 6], [24.3, 39.3, 6], [25.5, 42.9, 2], [26.1, 39.9, 4], [27.5, 37.6, 6], [31.7, 38.4, 6], [44.0, 56.9, 6], [71.7, 32.5, 2], [305.3, 435.9, 36]], "BEB_cross_section_Å²": {"8 eV": 0.4, "10 eV": 2.22, "12 eV": 4.62, "15 eV": 8.42, "20 eV": 17.3, "30 eV": 30.6, "50 eV": 41.6, "70 eV": 43.9, "100 eV": 42.6, "200 eV": 33.6, "500 eV": 19.6, "1000 eV": 11.9}, "its_peak": {"eV": 73, "Å²": 43.9}, "BEB_rate_coefficient_for_Maxwellian_electrons_m³_per_s": {"kT = 2 eV": {"value": 2.6e-15, "with_the_methods'_highest_and_lowest_ionisation_energies": [2.6e-15, 3e-15]}, "kT = 3 eV": {"value": 1.4e-14, "with_the_methods'_highest_and_lowest_ionisation_energies": [1.4e-14, 1.5e-14]}, "kT = 5 eV": {"value": 7.2e-14, "with_the_methods'_highest_and_lowest_ionisation_energies": [7.2e-14, 7.5e-14]}, "kT = 10 eV": {"value": 3.2e-13, "with_the_methods'_highest_and_lowest_ionisation_energies": [3.2e-13, 3.3e-13]}}, "on_G₀W₀'s_levels": {"G₀W₀_levels_[binding_eV,kinetic_eV,electrons,make-up]": [[6.8, 35.7, 2, "98% C 2p"], [8.1, 35.3, 4, "79% C 2p"], [8.4, 30.1, 2, "93% C 2p"], [8.8, 32.6, 4, "87% C 2p"], [12.1, 31.3, 4, "85% C 2p"], [12.1, 36.9, 6, "74% C 2p, 25% H 1s"], [12.5, 37.5, 6, "86% C 2p"], [13.0, 36.5, 8, "75% C 2p, 22% H 1s"], [13.3, 26.5, 2, "74% C 2p"], [13.3, 34.9, 4, "70% C 2p, 27% H 1s"], [14.4, 27.6, 10, "65% C 2p, 30% H 1s"], [14.7, 23.5, 2, "77% C 2p"], [16.4, 32.3, 6, "63% C 2p, 21% H 1s"], [17.1, 34.9, 6, "53% C 2p, 24% H 1s"], [17.8, 34.6, 4, "52% C 2p, 22% C 2s"], [17.9, 30.8, 2, "56% C 2p, 23% H 1s"], [21.0, 40.3, 6, "46% C 2s, 30% C 2p"], [21.6, 43.9, 2, "56% C 2s, 30% C 2p"], [22.1, 40.3, 4, "52% C 2s, 30% C 2p"], [23.6, 38.2, 6, "55% C 2s, 23% C 2p"], [26.5, 39.1, 6, "65% C 2s, 22% C 2p"], [37.7, 56.2, 6, "98% Sc 3p"], [61.4, 32.2, 2, "96% Sc 3s", "DFT's"], [279.4, 435.4, 36, "99% C 1s", "DFT's"]], "BEB_cross_section_Å²": {"8 eV": 0.393, "10 eV": 2.57, "12 eV": 5.0, "15 eV": 10.7, "20 eV": 21.5, "30 eV": 36.8, "50 eV": 48.6, "70 eV": 50.7, "100 eV": 48.7, "200 eV": 38.1, "500 eV": 22.1, "1000 eV": 13.3}, "its_peak": {"eV": 70, "Å²": 50.7}, "BEB_rate_coefficient_for_Maxwellian_electrons_m³_per_s": {"kT = 2 eV": 3e-15, "kT = 3 eV": 1.7e-14, "kT = 5 eV": 8.7e-14, "kT = 10 eV": 3.9e-13}, "agreement": "Its first level, at 6.75 eV, is within 1% of ωB97M-V's vertical ionisation energy. Its peak is 15% above that on Hartree–Fock's levels, and its rate at kT = 3 eV is 20% above theirs."}, "in_ωB97M-V": {"dipole_moment_D": 0.76, "mean_polarisability_Å³": 33.1}, "atoms_in_ωB97X-D3(BJ)_Å": "Sc 0.000 0.000 0.000; C -0.686 0.782 -2.278; C -1.367 1.664 -1.394; C -2.860 1.771 -1.238; C -0.385 2.476 -0.783; C 0.889 2.055 -1.221; C 0.701 1.023 -2.175; H -1.173 0.062 -2.934; H -3.296 2.397 -2.034; H -3.136 2.227 -0.275; H -3.343 0.783 -1.298; H -0.580 3.258 -0.052; H 1.847 2.479 -0.914; H 1.490 0.513 -2.726; C -1.023 1.356 1.840; C -1.317 0.012 2.202; C -2.692 -0.592 2.294; C -0.093 -0.597 2.556; C 0.954 0.326 2.344; C 0.372 1.552 1.929; H -1.766 2.102 1.563; H -3.350 -0.221 1.491; H -2.659 -1.690 2.226; H -3.173 -0.336 3.253; H 0.027 -1.629 2.883; H 2.017 0.145 2.511; H 0.912 2.474 1.720; C -0.325 -2.462 0.318; C -0.771 -2.227 -1.012; C -2.179 -2.412 -1.512; C 0.369 -1.897 -1.778; C 1.493 -1.850 -0.925; C 1.067 -2.234 0.373; H -0.962 -2.785 1.139; H -2.361 -1.839 -2.434; H -2.382 -3.472 -1.737; H -2.919 -2.091 -0.760; H 0.368 -1.661 -2.841; H 2.515 -1.608 -1.219; H 1.706 -2.332 1.249", "run_times": ["ωB97X-D3(BJ) relaxations of a neutral species, with its vibrations, and its single points in four functionals and with spin–orbit coupling, and its ions at that structure, its Hartree–Fock orbitals and its dipole in small fields, in PySCF (40 atoms): 4,377 s on 32 vCPUs (Intel Xeon).", "ωB97X-D3(BJ) single points of a neutral and its cation, with the neutral's Hartree–Fock orbitals and G0W0 levels, in PySCF (40 atoms): 1,232 s on 32 vCPUs (Intel Xeon)."]}